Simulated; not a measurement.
{"formula": "WPt2Zn", "space_group": "P4/mmm", "property": "Bader charges", "method": {"name": "r²SCAN, with Bader's analysis of the density", "program": "our DFT code", "known_error": "In our tests on over 100 crystals, our DFT code's and VASP's mean charges of an element differed by 0.01 e in the median, and by about 0.3 e at most, in perchlorates, where our DFT code's match a calculation with all the electrons."}, "notes": ["A Bader charge is not an oxidation state: in a salt it's usually smaller, and in an alloy it also counts how the atoms share the space.", "Our own script averages the atoms' charges, and gives any maximum of the density on a bond between two like atoms of a non-metal or metalloid to those atoms.", "Electrons between the atoms, as in an electride, count as an atom's unless the density has a maximum there.", "The values leave out spin–orbit coupling."], "values": {"mean_charges_e": {"W": 0.97, "Pt": -0.76, "Zn": 0.55}, "mean_basin_volumes_Å3": {"W": 13.2, "Pt": 17.5, "Zn": 10.8}}, "structure": {"cell": {"a": 2.772, "c": 7.69}, "sites": [["W", "1a", 0, 0, 0], ["Pt", "2h", 0.5, 0.5, 0.2532], ["Zn", "1b", 0, 0, 0.5]], "relaxed_in": "r²SCAN", "starting_structure": "a calculated one from the Alexandria database"}, "ground_state": {"method": "r²SCAN", "program": "our DFT code", "energy_above_hull_meV_per_atom": 37, "magnetic_order": "none"}, "run_times": {"this_property": ["Our DFT code, r²SCAN single point with Bader charges (4 atoms, 3,468 k-points): 22 s on 4 vCPUs (AMD EPYC)."]}}